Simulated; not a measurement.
{"formula": "Pd2AgZn9", "space_group": "P4/mmm", "property": "relaxed structure and formation energy", "method": {"name": "r²SCAN", "program": "dft", "known_error": "On alloys and other crystals with few anions or none in our tests, it missed measured formation enthalpies by 0.05 eV per atom and volumes by 1.5% on average. Its competing phases and elements may have used any of our builds. Put on one zero, their energies agreed within 0.13 meV per atom in nine of ten, but about one magnetic run in fifty ended in another state."}, "notes": ["A learned potential took the relaxation's first steps, and DFT finished it. No distortion of lower symmetry was looked for, except any that an order of spins or orbitals brings, so the crystal may be unstable against one.", "The hull is built from a list of measured and predicted phases of these elements, in the same method. Most of those were relaxed by a learned potential and then loosely by DFT, which in a few left the potential's cell as it was.", "In our tests the cohesive energies of 22 transition metals missed by 0.4 eV per atom on average, and a compound carries its elements' errors in proportion.", "The states at the Fermi level are averaged over about 0.1 eV.", "A label such as Zn1 counts that element's sites, in the structure's order.", "The formation energy is relative to fcc Pd (ferromagnetic in r²SCAN, unlike the real metal; the moments lower that metal by about 10 meV per Pd atom), fcc Ag and hcp Zn.", "Our list of phases has no other structure of this formula, so none was compared."], "structure": {"cell": {"a": 3.878, "c": 11.299}, "sites": [["Pd", "2g", 0, 0, 0.3365], ["Ag", "1a", 0, 0, 0], ["Zn", "1c", 0.5, 0.5, 0], ["Zn", "2e", 0, 0.5, 0.5], ["Zn", "2h", 0.5, 0.5, 0.336], ["Zn", "4i", 0, 0.5, 0.1726]], "relaxed_in": "r²SCAN", "before_relaxation": {"source": "a calculated one from the Alexandria database", "space_group": "P4/mmm", "cell": {"a": 3.963, "c": 11.292}, "sites": [["Pd", "2g", 0, 0, 0.3369], ["Ag", "1a", 0, 0, 0], ["Zn", "1c", 0.5, 0.5, 0], ["Zn", "2e", 0, 0.5, 0.5], ["Zn", "2h", 0.5, 0.5, 0.3356], ["Zn", "4i", 0, 0.5, 0.1729]]}}, "values": {"formation_energy_eV_per_atom": -0.238, "energy_above_hull_meV_per_atom": 33, "cohesive_energy_eV_per_atom": 2.26, "band_gap_eV": 0.0, "states_at_fermi_level_per_eV_per_atom": 0.28, "unenhanced_sommerfeld_coefficient_mJ_per_K2_per_mol_of_atoms": 0.67, "density_g_per_cm3": 8.88, "volume_Å3_per_atom": 14.16, "magnetic_order": "none", "dimensions_of_bonding": 3, "is_polar": false, "nearest_neighbours_Å": {"Pd–Zn": 2.68, "Zn–Zn": 2.68, "Ag–Zn": 2.74}, "neighbours": {"Pd": "12 Zn (8 at 2.68 and 4 at 2.74 Å) [cuboctahedron]", "Ag": "12 Zn (4 at 2.74 and 8 at 2.75 Å) [cuboctahedron]", "Zn1": "4 Ag at 2.74 Å and 8 Zn at 2.75 Å [cuboctahedron]", "Zn2": "4 Pd at 2.68 Å and 8 Zn (4 at 2.68 and 4 at 2.74 Å) [cuboctahedron]", "Zn3": "8 Zn at 2.68 Å and 4 Pd at 2.74 Å [cuboctahedron]", "Zn4": "8 Zn (2 at 2.68, 4 at 2.74 and 2 at 2.75 Å), 2 Pd at 2.68 Å and 2 Ag at 2.75 Å [cuboctahedron]"}, "shortest_distances_of_other_pairs_Å": {"Pd–Pd": 3.69, "Pd–Ag": 3.8, "Ag–Ag": 3.88}, "lowest_mixture_of_other_formulas": [{"formula": "PdZn3", "space_group": "I4/mmm", "share_of_atoms": 0.422, "formation_energy_eV_per_atom": -0.376, "structure_is_from": "the Materials Project"}, {"formula": "Pd2Zn11", "space_group": "I-43m", "share_of_atoms": 0.397, "formation_energy_eV_per_atom": -0.261, "structure_is_by_analogy": true}, {"formula": "Ag6Zn7", "space_group": "R-3m", "share_of_atoms": 0.181, "formation_energy_eV_per_atom": -0.052, "structure_is_from": "Alexandria"}], "energy_above_that_mixture_meV_per_atom": 33}, "notes_on_the_results": {"notes": ["No lower state came from starting with parallel or opposed spins."]}, "run_times": {"relaxation_and_ground_state": ["The learned potential PET-MAD, first guess at the structure, which DFT may not use (12 atoms): 27 s on 4 vCPUs (AMD EPYC).", "r²SCAN single point, 10 runs (12 atoms): from 10 s (243 k-points, light settings) to 24 s (243 k-points, spin-polarised, light settings) on 4 vCPUs (AMD EPYC), summing to 2.5 min.", "r²SCAN single point, 4 runs (24 atoms, spin-polarised, light settings): from 14 s (100 k-points) to 18 s (98 k-points) on 16 vCPUs (AMD EPYC), summing to 64 s.", "r²SCAN relaxation, 2 runs (12 atoms): 12 s (256 k-points, 7 steps) and 17 s (486 k-points, 9 steps) on 16 vCPUs (AMD EPYC).", "r²SCAN single point with band energies (12 atoms, 256 k-points, bands at 126 k-points): 9 s on 16 vCPUs (AMD EPYC).", "Together these used 39 vCPU-minutes."]}}